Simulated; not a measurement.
{"formula": "ScSi", "space_group": "Cmcm", "property": "pair of antisites", "of": {"defect": "Sc and Si on each other's sites", "ends_as": "another defect, in which an exchanged atom lies far from the site that it was given", "charge": 0}, "method": {"name": "r²SCAN supercell, relaxed in a fixed cell", "program": "dft", "known_error": "It wasn't checked against measurement; in seven tests a larger cell changed it by up to 0.34 eV, and may change it by more where the two atoms aren't neighbours or leave their sites."}, "notes": ["Two nearby atoms of unlike elements, from among Sc and Si, were exchanged in a supercell of 48 atoms that repeats every 9.9 Å, and all atoms were relaxed in the fixed cell."], "caution": "Some of these results are doubtful; see the notes after them.", "structure": {"cell": {"a": 3.992, "b": 9.892, "c": 3.663}, "sites": [["Sc", "4c", 0, 0.139, 0.25], ["Si", "4c", 0, 0.4193, 0.25]], "relaxed_in": "r²SCAN", "starting_structure": "a calculated one from the Materials Project"}, "values": {"energy_to_exchange_two_nearby_atoms_eV": 4.83}, "ground_state": {"method": "r²SCAN", "program": "dft", "energy_above_hull_meV_per_atom": 0, "magnetic_order": "none"}, "notes_on_the_results": {"notes": ["The cheapest pair that stays exchanged is Sc–Si (2.77 Å), whose exchange takes 4.83 eV.", "The exchanged Sc ends 1.3 Å from the site that it was given, so the energy is that of what the swap turns into, and not of a plain pair of antisites. The distances that shorten by 0.4 Å or more, to under 3.6 Å, are 1 Sc–Si from 3.66 to 2.73 Å, 2 Sc–Si from 3.49 to 2.79 Å, 1 Si–Si from 2.77 to 2.33 Å, 1 Sc–Si from 3.99 to 3.02 Å, 1 Sc–Si from 3.66 to 3.06 Å, 1 Sc–Si from 4.31 to 3.27 Å and 1 more, which may include new bonds. Besides, 1 Si and 1 Sc move by 1.1 to 1.3 Å.", "It has a moment of 1.02 μB.", "A learned potential (PET-OMat) gave DFT its first guess, and found no other low minimum by pushing the atoms around this pair, leaving aside any in which it goes back. Sc–Si (2.95 Å) doesn't count, since in that potential one of the two atoms goes back to its own site."]}, "run_times": {"this_property": ["The learned potential PET-OMat, relaxations of a supercell with an antisite pair (48 atoms, 2 defect positions): 34 s on 16 vCPUs (AMD EPYC).", "r²SCAN relaxation in a fixed cell, 3 runs (48 atoms, 3×3×3 k-mesh): from 2.8 min (4 steps) to 9.3 min (spin-polarised, 5 steps) on 16 vCPUs, summing to 17 min.", "r²SCAN single point, 3 runs: from 17 s (4 atoms, 1,920 k-points) to 35 min (48 atoms, 160 k-points, spin-polarised) on 16 vCPUs, summing to 38 min.", "r²SCAN single point (4 atoms, 324 k-points): 3 s on 4 vCPUs (AMD EPYC).", "Together these used 15 vCPU-hours.", "Its runs, timed or not, include those on the perfect crystal."]}}